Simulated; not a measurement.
{"formula": "BaSrNb4O12", "space_group": "P4/mmm", "property": "Seebeck coefficient against doping and temperature", "of": {"carriers": "electrons"}, "method": {"name": "Boltzmann equation at a constant relaxation time, on HSE06's bands with spin–orbit coupling, as our own script fitted them to its levels and r²SCAN's", "program": "The DFT code and BoltzTraP2 26.3.1", "known_error": "In our only tests with gaps over 1 eV in r²SCAN, on three oxides and TiCoSb, whose gaps reach 2.2 eV, it fell short of all 14 measured coefficients, typically by a third."}, "notes": ["BoltzTraP2 interpolated the bands from 248 k-points that symmetry leaves distinct, and misses further points near the edges by about 1 meV.", "Each mass is that of one parabolic band with as many electrons and the same conductivity or Seebeck coefficient.", "The values without an axis are for grains of all orientations side by side.", "While one sign of carrier conducts, the coefficient depends on how the relaxation time changes with energy, and not on its length. The second set of values has scattering in proportion to the density of states, which in doped crystals missed measurements by more, nearly always falling short, and sometimes had the wrong sign.", "Doping only moves the Fermi level in the static crystal's bands, which is crude at 10²¹ per cm³. Phonon drag and polarons are left out, and whether the crystal can be so doped or so heated isn't calculated.", "The remaining notes are on the crystal's structure and ground state.", "The gap in r²SCAN is typically 20 to 30% too narrow, by our tests."], "structure": {"cell": {"a": 5.622, "c": 7.949}, "sites": [["Ba", "1a", 0, 0, 0], ["Sr", "1d", 0.5, 0.5, 0.5], ["Nb", "4i", 0, 0.5, 0.252], ["O", "2e", 0, 0.5, 0.5], ["O", "2f", 0, 0.5, 0], ["O", "8r", 0.2518, 0.2518, 0.2546]], "relaxed_in": "r²SCAN", "starting_structure": "a calculated one from the Materials Project"}, "values": {"net_doping_per_cm3": [1e+18, 1e+19, 1e+20, 1e+21], "seebeck_coefficient_microvolt_per_K": {"300 K": [-527, -333, -166, -59], "600 K": [-649, -452, -263, -104], "900 K": [-709, -511, -316, -137]}, "seebeck_coefficient_with_scattering_by_density_of_states_microvolt_per_K": {"300 K": [-432, -242, -94, -43], "600 K": [-558, -362, -184, -78], "900 K": [-635, -438, -250, -109]}, "seebeck_coefficient_by_axis_microvolt_per_K": {"a": {"300 K": [-526, -333, -166, -59], "600 K": [-650, -452, -263, -104], "900 K": [-709, -511, -316, -137]}, "c": {"300 K": [-528, -334, -167, -58], "600 K": [-649, -452, -262, -103], "900 K": [-708, -510, -315, -135]}}, "conductivity_over_relaxation_time_1e18_per_ohm_m_s": {"300 K": [0.06, 0.59, 5.9, 57], "600 K": [0.058, 0.58, 5.8, 56], "900 K": [0.057, 0.57, 5.7, 55]}, "conductivity_over_relaxation_time_by_axis_1e18_per_ohm_m_s": {"a": {"300 K": [0.059, 0.59, 5.8, 56], "600 K": [0.058, 0.58, 5.7, 55], "900 K": [0.056, 0.56, 5.6, 54]}, "c": {"300 K": [0.06, 0.61, 6.0, 58], "600 K": [0.059, 0.59, 5.9, 57], "900 K": [0.058, 0.58, 5.8, 55]}}, "fermi_level_above_the_conduction_band_bottom_eV": {"300 K": [-0.08, -0.02, 0.06, 0.23], "600 K": [-0.24, -0.12, 0.01, 0.21], "900 K": [-0.42, -0.24, -0.05, 0.2]}, "conductivity_mass_in_electron_masses": {"300 K": [0.47, 0.47, 0.48, 0.5], "600 K": [0.48, 0.48, 0.49, 0.51], "900 K": [0.5, 0.5, 0.5, 0.51]}, "seebeck_mass_in_electron_masses": {"300 K": [1.3, 1.3, 1.5, 2.0], "600 K": [1.7, 1.7, 1.7, 1.9], "900 K": [1.8, 1.8, 1.8, 1.8]}, "highest_power_factor_over_relaxation_time_1e10_W_per_m_K2_s": {"300 K": 22, "600 K": 63, "900 K": 100}, "doping_at_that_power_factor_per_cm3": {"300 K": 5e+20, "600 K": 6e+20, "900 K": 8e+20}, "seebeck_coefficient_at_that_power_factor_microvolt_per_K": {"300 K": -84, "600 K": -133, "900 K": -150}, "with_a_coefficient_of_at_least_100_microvolt_per_K": {"highest_power_factor_over_relaxation_time_1e10_W_per_m_K2_s": {"300 K": 22}, "doping_at_that_power_factor_per_cm3": {"300 K": 4e+20}, "seebeck_coefficient_at_that_power_factor_microvolt_per_K": {"300 K": -100}}, "gap_of_these_bands_eV": 2.72}, "ground_state": {"method": "r²SCAN", "program": "dft", "energy_above_hull_meV_per_atom": 86, "magnetic_order": "none"}, "notes_on_the_results": {"notes": ["The bands are r²SCAN's, corrected by a fit to HSE06's own levels at 36 k-points. Near the edges the fit misses a point that is left out of it by about 2 meV, on average.", "The bands have a gap of 2.72 eV, against a gap of 1.84 eV in r²SCAN with spin–orbit coupling.", "Within 0.3 eV of their bottom, the conduction bands have minima at Γ (one valley, shared by 2 bands), at Γ (one valley, 0.12 eV higher), at M (one valley, 0.16 eV higher), at Γ (one valley, 0.20 eV higher) and further off at other points. Valleys with a barrier of under 15 meV between them count as one.", "The highest power factor is sought among the dopings of 10¹⁷ to 10²¹ per cm³ that give the coefficient the carriers' own sign, and leave the Fermi level within 0.5 eV of the gap. At 300 K its coefficient is under 100 μV/K in size, so the carriers' own conduction of heat would leave a poor thermoelectric."]}, "run_times": {"this_property": ["r²SCAN+SOC single point with band energies, 5 runs (18 atoms, 36 k-points): from 14 s (bands at 6 k-points) to 2.5 min (bands at 96 k-points) on 16 vCPUs, summing to 4.5 min.", "Gaussian-process model of a hybrid's correction to the bands, 3 runs: 2 s each on 4 vCPUs (Intel Xeon), summing to 6 s.", "HSE06+SOC single point with band energies, 3 runs (18 atoms, 3×3×3 k-mesh, light settings): from 80 s to 92 s (both of those: bands at 9 k-points) on 32 vCPUs (Intel Xeon), summing to 4.2 min.", "BoltzTraP2, band interpolation and Boltzmann transport (18 atoms, 14 bands, 248 irreducible k-points): 5 s on 4 vCPUs (Intel Xeon).", "BoltzTraP2, band interpolation and search for valleys (18 atoms, 14 bands, 248 irreducible k-points): 2 s on 4 vCPUs (Intel Xeon).", "Together these used 3.5 vCPU-hours."]}}